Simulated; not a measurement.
{"material": "amorphous Sb₂₄Se₂₈Te₂₈S₂₀", "nominal_atomic_percent": {"S": 20.0, "Sb": 24.0, "Se": 28.0, "Te": 28.0}, "how_its_cells_were_made": "A learned potential (a NEP) cooled 6 melts of about 100 atoms (starting temperature 1200 K) at 0.7 K/ps, under 0.3 GPa, and another, PET-MAD, annealed them. VASP, in r²SCAN+rVV10 without spin, then relaxed each glass's atoms and volume at 0 K. The melts were cooled under a load, which was chosen to bring six trial glasses near their measured densities. So fast a quench leaves more disorder than a real glass has, and the composition may really crystallise or unmix.", "cell": "Number 3 of 6. One cell's values scatter about the glass's.", "atoms_in_the_cell": {"S": 20, "Sb": 24, "Se": 28, "Te": 28}, "structure": {"method": "A learned potential's quench, last relaxed in r²SCAN+rVV10 by our DFT code.", "cubic_cell_side_angstrom": 14.551, "positions_angstrom": {"S": [[7.12, 14.39, 12.06], [13.5, 2.73, 6.87], [10.55, 3.8, 8.73], [11.18, 9.51, 9.96], [1.53, 4.88, 11.43], [8.54, 7.23, 9.14], [13.86, 2.64, 13.01], [6.03, 7.81, 6.74], [0.61, 8.28, 5.9], [12.62, 0.77, 9.84], [5.41, 2.94, 11.84], [13.28, 12.75, 13.34], [6.77, 4.26, 7.65], [3.06, 6.37, 8.19], [9.92, 12.53, 10.91], [14.34, 13.52, 2.3], [6.93, 11.68, 4.37], [1.15, 10.48, 3.37], [11.13, 5.34, 1.99], [11.5, 8.25, 6.81]], "Sb": [[2.51, 7.59, 10.29], [6.16, 6.43, 8.76], [11.38, 1.59, 7.87], [0.9, 6.03, 6.89], [1.08, 4.94, 1.49], [7.47, 1.58, 10.34], [1.73, 8.05, 3.55], [11.89, 2.46, 11.49], [4.58, 2.67, 1.82], [3.94, 2.83, 9.81], [8.42, 8.41, 6.98], [0.3, 11.76, 0.62], [3.54, 11.19, 3.0], [0.95, 0.94, 1.04], [3.27, 11.25, 12.57], [5.29, 4.4, 5.64], [11.37, 7.65, 4.41], [1.73, 2.51, 4.68], [12.07, 11.78, 10.01], [8.79, 10.39, 10.34], [10.98, 11.09, 14.17], [4.51, 0.91, 13.04], [13.1, 10.07, 6.25], [12.33, 0.06, 0.15]], "Se": [[1.68, 14.49, 8.02], [11.98, 10.13, 3.88], [3.76, 2.37, 6.34], [6.11, 0.99, 0.59], [5.44, 0.83, 8.9], [12.58, 9.36, 0.8], [7.49, 13.58, 3.43], [0.89, 10.85, 9.12], [14.13, 6.79, 2.51], [2.52, 13.03, 14.44], [10.52, 0.84, 12.95], [1.44, 9.52, 13.04], [12.82, 13.76, 6.43], [10.71, 12.97, 1.34], [2.72, 4.69, 3.66], [14.12, 2.91, 2.26], [2.78, 0.75, 2.96], [12.97, 8.38, 13.21], [4.58, 9.22, 4.21], [8.8, 14.38, 8.72], [3.71, 12.96, 5.04], [9.6, 2.03, 1.97], [2.09, 1.4, 10.88], [2.86, 2.69, 14.25], [6.68, 2.83, 4.08], [11.37, 12.11, 7.39], [8.38, 10.92, 7.74], [4.11, 6.32, 11.95]], "Te": [[5.13, 9.8, 14.4], [6.2, 12.4, 10.91], [9.46, 14.04, 5.04], [10.69, 7.2, 12.62], [5.57, 11.92, 6.48], [11.29, 1.15, 3.62], [8.47, 7.6, 3.97], [8.08, 5.44, 11.69], [0.86, 13.14, 6.07], [5.37, 5.14, 0.24], [7.35, 11.36, 13.46], [8.79, 7.76, 1.19], [13.6, 6.29, 8.93], [0.27, 3.87, 9.55], [4.67, 9.53, 9.9], [7.98, 4.44, 14.29], [5.09, 7.13, 2.31], [12.61, 4.42, 5.4], [11.22, 4.92, 14.2], [8.69, 10.48, 1.43], [7.57, 0.82, 6.68], [8.9, 4.31, 3.0], [3.1, 10.45, 7.8], [1.47, 13.13, 10.26], [6.22, 7.69, 12.52], [9.97, 4.39, 6.47], [2.82, 8.01, 0.61], [14.1, 5.06, 12.99]]}}, "density": {"method": "The volume that VASP's r²SCAN+rVV10 gave after the learned potential's quench.", "known_error": "It was about 4% under the measured density in 32 chalcogenide glasses and films.", "g_per_cm3": 5.04}, "thermal_conductivity": {"method": "Calculated by the harmonic theory of Allen and Feldman, in r²SCAN+rVV10 without spin, by our plane-wave PAW DFT code. That relaxed the cell's atoms again at its volume, to 0.003 eV/Å, and found its force constants by perturbation theory, at 300 eV and Γ. They were interpolated to 4×4×4 wavevectors. The long-ranged forces of the Born charges are left out in this cell, where the filled and empty levels at that k-point, which may be a defect's, lie within 0.5 eV, and the levels there are smeared by 0.05 eV. A mode's diffusivity sums its couplings to the others by the heat flux, and we gave that sum's delta function a Gaussian's standard deviation of 0.34 meV, which is four spacings of the lower half of the modes. The modes have Bose–Einstein statistics, and the structure is frozen at every temperature. Anharmonicity, the long free paths of sound waves, any electrons' heat and a film's interfaces are left out.", "known_error": "It usually reads low, and it failed its check on changes. For about 35 chalcogenide glasses and films at room temperature, it gave a median of about 0.75 of the measured value, and 0.6 to 1.15 for eight in ten. Most bulk selenides read about 0.7, as did Ge₂Sb₂Te₅, the best-measured film, while one laboratory's films and two Te-rich glasses mostly read high. It followed the changes among bulk Ge–Ga–Se glasses, but among like tellurides it did worse than assuming none. Other temperatures are unchecked, and many such glasses soften or crystallise below 600 K.", "at_300_k_w_per_m_k": 0.151, "along_x_y_and_z_at_300_k_w_per_m_k": [0.156, 0.149, 0.148], "by_temperature_w_per_m_k": {"100 K": 0.14, "150 K": 0.146, "200 K": 0.149, "250 K": 0.15, "300 K": 0.151, "400 K": 0.152, "500 K": 0.152, "600 K": 0.152}}, "run_times": ["r²SCAN+rVV10 relaxation, perturbation theory and Allen–Feldman sums in our DFT code (100 atoms): 829 s on 16 vCPUs (AMD EPYC)."]}